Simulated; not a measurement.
{"formula": "C", "space_group": "P6_3/mmc", "property": "the elastic constants, and the bulk, shear and Young's moduli", "method": {"name": "small strains, starting from the crystal as relaxed in vdW-DF3-opt2", "program": "VASP 6.6.1", "run_in": "vdW-DF3-opt2", "as_run": ["VASP strained the relaxed crystal, in vdW-DF3-opt2."], "by_quantity": ["bulk modulus: vdW-DF3-opt2, Hill's mean"], "in_general": "The cell is strained slightly along each independent direction, its atoms are relaxed, and the elastic constants are read from the stresses, in the ground state's own method and magnetic order. The moduli are Hill's means for a dense polycrystal at 0 K. They say how a perfect crystal gives at first, and nothing of when it yields or breaks. Our DFT code, VASP or ABINIT gives the forces and stresses, and our own scripts fit the constants to them. Outside our DFT code they also relax the atoms, and they correct VASP's stress for its cutoff."}, "notes": ["VASP strained the relaxed crystal, in vdW-DF3-opt2."], "caution": "Some of these results are doubtful; see the notes after them.", "structure": {"cell": {"a": 2.463, "c": 6.601}, "sites": [["C", "2b", 0, 0, 0.25], ["C", "2c", "1/3", "2/3", 0.25]], "relaxed_in": "vdW-DF3-opt2", "starting_structure": "a measured one from the Crystallography Open Database"}, "values": {"bulk_modulus_in_GPa": 161, "shear_modulus_in_GPa": 115, "Young's_modulus_in_GPa": 279}, "notes_on_the_results": {"notes": ["Elastic constants in GPa (atoms relaxed under strains of about 1%, x along a and y in the plane of a and b): C₁₁ = 1069, C₁₂ = 196, C₁₃ = −4.0, C₃₃ = 40.8, C₄₄ = 3.6.", "A polycrystal, by Hill's mean: bulk modulus 161 GPa, shear modulus 115 GPa, Young's modulus 279 GPa, Poisson's ratio 0.21. The crystal is so anisotropic that the mean is only a rough guide, since Reuss's and Voigt's bounds put the bulk modulus between 37.8 and 284 GPa and the shear modulus between 8.5 and 221 GPa."]}, "run_times": {"this_calculation": ["The learned potential PET-OMat, finite-difference Hessian to precondition DFT's relaxation, 4 runs (4 atoms): 1 to 9 s each on 4 vCPUs (AMD EPYC), summing to 20 s.", "VASP, vdW-DF3-opt2 relaxation in a fixed cell for the elastic constants, 4 runs (4 atoms, 9,900 k-points): from 32 s (1 step) to 4.0 min (3 steps) on 16 vCPUs, summing to 8.2 min.", "Together these used 2.2 vCPU-hours."]}}